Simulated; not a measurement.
{"formula": "Rb4TlCu3F12", "space_group": "Im-3m", "property": "magnetic ground state among collinear orders", "method": {"name": "r²SCAN+U (U = 3 eV on Cu)", "program": "dft", "known_error": "It can choose the wrong order, or give one to a crystal that really has none, and on three antiferromagnets of divalent Cu in our tests, r²SCAN with a U made the strongest coupling 1.3 to 1.9 times the measured one. Its competing phases and elements may have used any of our builds. Put on one zero, their energies agreed within 0.13 meV per atom in nine of ten, but about one magnetic run in fifty ended in another state."}, "notes": ["The moments are spins alone, and a site's is that within a sphere whose radius is about 0.4 of its atom's shortest bond.", "The values with spin–orbit coupling rest on a further run, with no atom moved and the spins started along c. All the others leave it out.", "In our tests on five chlorides and bromides, the gap in r²SCAN with a U was up to 1.5 eV too narrow. We have tested no fluoride, whose gap may be several eV too narrow.", "Where Cu is beyond divalent, the gap and the moments can be false: r²SCAN with a U gave both to LaCuO₃, whose films are paramagnetic metals (Wang et al., arXiv:2504.07369, 2025)."], "caution": "Some of these results are doubtful; see the notes after them.", "values": {"magnetic_order": "ferromagnetic", "kind_of_order_is_decided_in_this_method": true, "net_moment_μB_per_formula_unit": 2.0, "magnetisation_T": 0.077, "site_moments_μB": {"Tl": -0.18, "Cu": 0.77}, "with_spin_orbit": {"sizes_of_spin_moments_μB": {"Tl": 0.18, "Cu": 0.77}, "net_spin_moment_μB_per_formula_unit": 1.99}, "without_it_on_the_same_k_points": {"sizes_of_spin_moments_μB": {"Tl": 0.18, "Cu": 0.77}, "net_spin_moment_μB_per_formula_unit": 2.0}, "list_of_orders": [{"order": "parallel spins", "energy_meV_per_magnetic_atom": 0}, {"order": "spins opposed in all of the Cu–Cu pairs at 4.23 Å and none at 5.98 Å", "energy_meV_per_magnetic_atom": 1.4}, {"order": "spins opposed in 1/6 of the Cu–Cu pairs at 4.23 Å and 1/3 at 5.98 Å", "energy_meV_per_magnetic_atom": 19.5}, {"order": "spins opposed in 1/3 of the Cu–Cu pairs at 4.23 Å and half at 5.98 Å", "energy_meV_per_magnetic_atom": 40}]}, "structure": {"cell": {"a": 8.452}, "sites": [["Rb", "8c", 0.25, 0.25, 0.25], ["Tl", "2a", 0, 0, 0], ["Cu", "6b", 0, 0.5, 0.5], ["F", "12d", 0.25, 0, 0.5], ["F", "12e", 0.2748, 0, 0]], "relaxed_in": "r²SCAN+U (U = 3 eV on Cu)", "starting_structure": "a calculated one from the Alexandria database"}, "ground_state": {"method": "r²SCAN+U", "program": "dft", "energy_above_hull_meV_per_atom": 64}, "notes_on_the_results": {"notes": ["By their coarse meshes of k-points, the list's energies can be several meV off.", "The pairs that F bridges at over 140° are Cu–F–Cu at 4.23 Å (180°).", "This is the lowest state found from seven collinear starts. The list's distances and energies, per Cu, are from rougher runs with fewer k-points, on the structure relaxed from parallel spins. With the full k-points, and relaxed only where that promised a gain, the best other state lies 1.4 meV per Cu higher. The gap depends on the magnetic order: on the k-points of the final runs in r²SCAN+U, an order with opposed spins at +1.4 meV per Cu has a gap about 0.5 eV wider than the given order's. The list leaves out further states, from +44 up.", "The electrons with a U may settle in several states, and this is the lowest that a search found in this cell."]}}